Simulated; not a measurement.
{"formula": "Zr3Pd2Zn4", "space_group": "Cccm", "property": "optical response and colour of a metal", "method": {"name": "r²SCAN", "program": "dft", "known_error": "In our tests on 21 metals, its reflectance near 633 nm missed the measured one by 4 percentage points in the median, but by 19 to 28 in copper, TiN and AuAl₂, and in an earlier test by 38 in VN."}, "notes": ["The spectrum is that of independent particles, without local fields or spin–orbit coupling. The free electrons' damping isn't calculated, but taken as 0.1 eV. The transitions between bands are smeared by 0.1 eV, and their lifetimes, which would smooth peaks and dips, are left out.", "A reflectance is a flat surface's at normal incidence, and the colour is that of its mirror reflection in daylight. They and ε are means over polarisations. The film is free-standing and has that mean ε, and the sunlight is AM1.5G. The sphere is far smaller than the wavelength, and a value for a range is a mean over photon energy.", "The lowest plasmon is taken as the first energy at which ε₁ rises through zero with an ε₂ under 2, or under 5 if that zero is sharp. The strongest peak of energy loss can lie far higher. Over 8 eV ε₁ often grazes zero, so the plasmon can be many eV wide, and another zero could have counted. Its energy hasn't been tested against measurement."], "structure": {"cell": {"a": 7.8, "b": 13.576, "c": 5.659}, "sites": [["Zr", "4a", 0, 0, 0.25], ["Zr", "8h", 0, 0.3278, 0.25], ["Pd", "8l", 0.1638, 0.1608, 0], ["Zn", "8l", 0.1612, 0.5023, 0], ["Zn", "8l", 0.1721, 0.8345, 0]], "relaxed_in": "r²SCAN", "starting_structure": "a calculated one from the Alexandria database"}, "values": {"unscreened_plasma_energy_of_free_electrons_eV": 3.75, "least_unscreened_plasma_energy_over_polarisations_eV": 2.26, "polarisation_of_plasmon_and_onset": "along c", "lowest_plasmon_eV": 14.24, "interband_onset_eV": null, "reflectance_percent": {"450 nm": 57, "550 nm": 62, "633 nm": 65, "650 nm": 64}, "permittivity_at_633_nm": {"ε1": -11, "ε2": 28}, "interband_ε2": {"0.5 eV": 48, "0.75 eV": 50, "1 eV": 52, "1.25 eV": 47, "1.5 eV": 39, "2 eV": 27, "3 eV": 11, "5 eV": 8.5}, "plasmonic_quality_−ε1/ε2_at_633_nm": 0.37, "colour_CIELAB": {"L*": 83, "a*": 1, "b*": 4, "C*": 4}, "sunlight_absorbed_by_an_opaque_piece_percent": 37, "daylight_through_a_10_nm_film_percent": 20, "width_of_hyperbolic_range_eV": 0.0, "absorption_of_a_small_sphere_in_water_um2_per_um3": {"400 to 700 nm": 14, "700 to 1350 nm": 3.6}, "mean_interband_ε2_from_800_to_2500_nm": 48}, "ground_state": {"method": "r²SCAN", "program": "dft", "energy_above_hull_meV_per_atom": 41, "magnetic_order": "none"}, "notes_on_the_results": {"notes": ["The free electrons' plasma energy is 3.75 eV (2.3 along a, 2.3 along b and 5.7 along c). The plasmon is given for light polarised along c, where the crystal conducts best. That polarisation's ε₁ first rises through zero at 0.70 eV, but with an ε₂ of 65 that is too damped to count as a plasmon. The lowest zero that is sharp, or has little loss, is the plasmon at 14.24 eV.", "For light polarised along c, the ε₂ of the transitions between bands is already over 1 at 0.3 eV, the lowest energy that is looked at, so no onset is given. A clear window, in which it stays under 1 just above the plasmon, is looked for only where the plasmon lies under 5 eV.", "At 633 nm, by axis, ε is −2.4 + 23i along a, −2.3 + 26i along b and −27 + 35i along c. Depending on the polarisation, it reflects 58% along a, 60% along b and 77% along c, a contrast of 19 points.", "The absorption of a small sphere of it in water has no strong, clear peak between 0.5 and 5 eV, but rises to 59 μm² per μm³ by 5 eV. The sphere's plasmon needs ε₁ near −3.5 and a small ε₂.", "From 2.84 eV to 4.06 eV, ε₁ is negative for one polarisation and positive for another, and that is the widest of several such stretches. But to count as hyperbolic it has to be larger in size than ε₂ in both, and no such range is 0.05 eV wide. Within that stretch it comes nearest at 3.68 eV, where ε is 1.1 + 11i along a, 0.67 + 12i along b and −6.1 + 7.9i along c."]}, "run_times": {"this_property": ["r²SCAN single point with independent-particle optics (18 atoms, 192 k-points, 48-point k-mesh for the optics, 262 bands, k·p interpolation between the k-points): 2.0 min on 16 vCPUs (Intel Xeon)."]}}